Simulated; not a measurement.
{"formula": "CaFeTa2N4", "space_group": "Cmcm", "property": "magnetic ground state among collinear orders", "method": {"name": "r²SCAN", "program": "dft", "known_error": "On metals of V to Ni other than oxides and halides in our tests, it told rightly whether a magnet has a net moment or is an antiferromagnet in 82 of 96, made strong magnets' net moments 14% too large on average, and gave moments to 13 of 22 that have no magnetic order. Its competing phases and elements may have used any of our builds. Put on one zero, their energies agreed within 0.13 meV per atom in nine of ten, but about one magnetic run in fifty ended in another state."}, "notes": ["The moments are spins alone, and a site's is that within a sphere whose radius is about 0.4 of its atom's shortest bond.", "The values with spin–orbit coupling rest on a further run, with no atom moved and the spins started along c. All the others leave it out.", "Plain r²SCAN's moments in the antiferromagnetic metals that we tested were about right where the measured ones are large, but 1 to 2 μB too high where those are about 2 μB or less. Plain r²SCAN also gives moments, small or large, to many metals that have no magnetic order.", "r²SCAN puts the magnetic metals Cr, Fe and Co too low in energy beside many of their compounds, so this crystal's energy above the hull may be too high."], "caution": "Some of these results are doubtful; see the notes after them.", "structure": {"cell": {"a": 3.097, "b": 10.681, "c": 10.786}, "sites": [["Ca", "4c", 0, 0.1093, 0.25], ["Fe", "4c", 0, 0.8426, 0.25], ["Ta", "8f", 0, 0.3694, 0.0534], ["N", "4a", 0, 0, 0], ["N", "4c", 0, 0.4447, 0.25], ["N", "8f", 0, 0.2705, 0.6088]], "relaxed_in": "r²SCAN", "starting_structure": "a calculated one from the Alexandria database"}, "values": {"magnetic_order": "antiferromagnetic", "kind_of_order_is_decided_in_this_method": true, "net_moment_μB_per_formula_unit": 0.0, "site_moments_μB": {"Fe": [1.86, -1.86]}, "with_spin_orbit": {"sizes_of_spin_moments_μB": {"Fe": 1.85}}, "without_it_on_the_same_k_points": {"sizes_of_spin_moments_μB": {"Fe": 1.85}}, "list_of_orders": [{"order": "spins opposed in all of the Fe–Fe pairs at 3.10 Å, half at 5.56 Å, half at 5.95 Å and half at 6.35 Å", "energy_meV_per_magnetic_atom": -172}, {"order": "the ground state's order (spins opposed in all of the Fe–Fe pairs at 3.10 Å, half at 5.56 Å, half at 5.95 Å and none at 6.35 Å)", "energy_meV_per_magnetic_atom": -172}, {"order": "spins opposed in all of the Fe–Fe pairs at 3.10 Å, half at 5.56 Å, half at 5.95 Å and all at 6.35 Å", "energy_meV_per_magnetic_atom": -165}, {"order": "parallel spins", "energy_meV_per_magnetic_atom": 0}]}, "ground_state": {"method": "r²SCAN", "program": "dft", "energy_above_hull_meV_per_atom": 123}, "notes_on_the_results": {"notes": ["By their coarse meshes of k-points, the list's energies can be several meV off.", "Spins are opposed in all of the Fe–Fe pairs at 3.10 Å. The spins form (110) layers 0.9 to 2.0 Å apart, two up and two down.", "This is the lowest state found from 20 collinear starts. The list's distances and energies, per Fe, are from rougher runs with fewer k-points, on one structure close to the final one. With the two compared states relaxed and with the full k-points, this state lies 130 meV per Fe below parallel spins. The order that is lowest in the list ends 0.4 meV per Fe above this one. The list leaves out further states, from +17.9 up.", "In its magnetic order, a distortion shifts atoms by up to 0.01 Å, which is averaged out in the structure that is given.", "The ground state's bands, in r²SCAN, touch or overlap only slightly, and that functional can close a real gap."]}}